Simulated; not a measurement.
{"formula": "Sc2TaMn5B2", "space_group": "P4/mbm", "property": "electric field gradients and quadrupole couplings", "method": {"name": "r²SCAN", "program": "dft", "known_error": "In our tests on 74 crystals, none a known magnet or with a U, 83 quadrupole couplings lay typically 10% from the measured ones, but small ones can be far off, and in four salts with nearly degenerate d orbitals Fe's Mössbauer splittings were mostly 1.6 to 3 times too large."}, "notes": ["The gradients are for atoms at rest. Vzz is the tensor's principal value of largest size. A coupling is the size of eQVzz/h, for the isotope's tabulated quadrupole moment Q (Stone, IAEA, INDC(NDS)-0833, 2021). A site's number counts its element's sites in the structure's order.", "Spin–orbit coupling is left out, which can move the gradients at and beside Ta. In our tests it moved some heavy elements' by next to nothing, and Bi's in Bi₂Se₃ by over half.", "The gradients are those of the magnetic state, whose order, uneven filling of the orbitals or slight distortion can give a site a gradient or an asymmetry that the structure's symmetry forbids. Where it makes a site's atoms differ, the largest is given. An NQR line leaves out the hyperfine field of that order, which would split it.", "The remaining notes are on the crystal's structure and ground state.", "The magnetic orders were compared without spin–orbit coupling, which is strong on Ta, and can change which is lowest.", "r²SCAN can give a metal moments that are too large, or that the real one lacks, and can choose the wrong order."], "structure": {"cell": {"a": 9.164, "c": 3.106}, "sites": [["Sc", "4g", 0.1759, 0.6759, 0], ["Ta", "2a", 0, 0, 0], ["Mn", "2c", 0, 0.5, 0.5], ["Mn", "8j", 0.0688, 0.2241, 0.5], ["B", "4g", 0.3823, 0.8823, 0]], "relaxed_in": "r²SCAN", "starting_structure": "a guess, made by putting other elements into a known structure and scaling its cell"}, "values": {"sites": {"Sc": {"Vzz_1e21_V_per_m2": -0.34, "asymmetry": 0.62, "isotope": "45Sc", "quadrupole_coupling_size_MHz": 1.8, "highest_NQR_line_MHz": 0.37}, "Ta": {"Vzz_1e21_V_per_m2": -8.26, "asymmetry": 0.0, "isotope": "181Ta", "quadrupole_coupling_size_MHz": 633, "highest_NQR_line_MHz": 136}, "Mn1": {"Vzz_1e21_V_per_m2": -5.8, "asymmetry": 0.2, "isotope": "55Mn", "quadrupole_coupling_size_MHz": 46.2, "highest_NQR_line_MHz": 13.8}, "Mn2": {"Vzz_1e21_V_per_m2": -4.38, "asymmetry": 0.26, "isotope": "55Mn", "quadrupole_coupling_size_MHz": 35.0, "highest_NQR_line_MHz": 10.4}, "B": {"Vzz_1e21_V_per_m2": -0.37, "asymmetry": 0.02, "Vzz_axis": "along c", "isotope": "11B", "quadrupole_coupling_size_MHz": 0.365, "highest_NQR_line_MHz": 0.182}}}, "ground_state": {"method": "r²SCAN", "program": "dft", "energy_above_hull_meV_per_atom": 132, "magnetic_order": "ferrimagnetic"}, "notes_on_the_results": {"notes": ["By Löwdin's projections, B's p orbital along the axis of Vzz holds 0.98 electrons, and the two across it 0.98 each on average. These counts move charge from anions to cations, so they compare only between sites with like neighbours, and to about 0.03 electron. In our tests an imbalance of under 0.2 electron followed the gradient poorly.", "At Sc, Ta, Mn1 and Mn2, a coarser mesh of k-points may change the gradient by up to a quarter, or by 0.04 × 10²¹ V/m² where it is small."]}, "run_times": {"this_property": ["r²SCAN single point with electric field gradients, 2 runs (20 atoms, spin-polarised): 69 s (320 k-points) and 87 s (700 k-points) on 16 vCPUs (Intel Xeon).", "r²SCAN single point (20 atoms, 320 k-points, spin-polarised): 37 s on 16 vCPUs (AMD EPYC).", "Together these used 51 vCPU-minutes."]}}